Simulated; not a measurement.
{"formula": "Ba2MoF8", "space_group": "C2/m", "property": "effective masses", "method": {"name": "r²SCAN+U without spin–orbit coupling or phonons, as the bare bands' conductivity masses, averaged over each edge's carriers at 300 K", "program": "The DFT code and BoltzTraP2 26.3.1"}, "notes": ["A carrier's mass is the harmonic mean over directions.", "The distance to the next band is the least at one k-point, among the states within 0.1 eV of the edge.", "A density-of-states mass is that of one band with both spins which would hold as many carriers.", "The moments are held in their order, which a real crystal may have lost at 300 K. Another order, even of nearly the same energy, can halve or double a heavy mass.", "Values are capped at 50 mₑ. A heavier mass is only rough, and the interpolation's noise can make it far too light.", "These masses can depend strongly on the U, and with the same U two codes differed by a quarter in one of our tests. Real carriers in such a crystal may hop as small polarons, which are left out.", "Coordinates of k are in the reciprocal axes of the conventional cell.", "The remaining notes are on the crystal's structure and ground state.", "The gap in r²SCAN+U may be too narrow, but a U on Mo or W can also open a gap in a crystal that is really a metal.", "r²SCAN+U can choose the wrong magnetic order, or give one to a crystal that really has none."], "caution": "Some of these results are doubtful; see the notes after them.", "values": {"electron_mass_mₑ": "over 50", "electron_masses_by_direction_mₑ": {"at 9° from c": "over 50", "at 9° from the normal to the bc plane": "over 50", "along b": "over 50"}, "electron_density_of_states_mass_mₑ": 17, "effective_density_of_conduction_states_at_300_K_per_cm3": 1.8e+21, "conduction_bottom_at": "zone-boundary point k = (0, 0, 0.5)", "distance_to_the_next_conduction_band_of_its_spin_eV": 3.08, "distance_to_the_conduction_bottom_of_the_other_spin_eV": 1.13, "hole_mass_mₑ": 18, "hole_masses_by_direction_mₑ": {"at 2° from c": 6.5, "at 2° from the normal to the bc plane": "over 50", "along b": "over 50"}, "hole_density_of_states_mass_mₑ": 11, "effective_density_of_valence_states_at_300_K_per_cm3": 9e+20, "valence_top_at": "zone-boundary point k = (1, 0, 0)", "distance_to_the_next_valence_band_of_its_spin_eV": 0.3, "distance_to_the_valence_top_of_the_other_spin_eV": 1.84}, "structure": {"cell": {"a": 10.755, "b": 7.99, "c": 4.962, "beta": 109.28}, "sites": [["Ba", "4i", 0.3367, 0, 0.6404], ["Mo", "2a", 0, 0, 0], ["F", "4i", 0.1107, 0, 0.7652], ["F", "4i", 0.4107, 0, 0.1924], ["F", "8j", 0.1224, 0.168, 0.2492]], "relaxed_in": "r²SCAN+U (U = 2.7 eV on Mo)", "starting_structure": "a calculated one from the Alexandria database"}, "ground_state": {"method": "r²SCAN+U", "program": "dft", "energy_above_hull_meV_per_atom": 34, "magnetic_order": "ferromagnetic", "kind_of_order_is_decided_in_this_method": false}, "notes_on_the_results": {"notes": ["Electrons, whose edge lies at the zone-boundary point k = (0, 0, 0.5): 91 mₑ at 9° from c, 130 at 9° from the normal to the bc plane and 150 along b, with a harmonic mean of 120. Their density-of-states mass, that of one band with both spins which would hold as many carriers as all their valleys do, is 17.2 mₑ. At the edge's own wavevector, the next band of its spin lies 3.48 eV higher. Among the states within 0.1 eV of the edge, that vertical distance falls to about 3.08 eV. The other spin's edge lies about 1.13 eV higher.", "Holes, whose edge lies at the zone-boundary point k = (1, 0, 0): 6.54 mₑ at 2° from c, 120 at 2° from the normal to the bc plane and 190 along b, with a harmonic mean of 18.1. Their density-of-states mass, that of one band with both spins which would hold as many carriers as all their valleys do, is 10.9 mₑ. At the edge's own wavevector, the next band of its spin lies 0.48 eV lower. Among the states within 0.1 eV of the edge, that vertical distance falls to about 0.30 eV. The other spin's edge lies about 1.84 eV lower.", "The remaining notes are on the crystal's structure and ground state.", "The magnetic order is undecided, since the lowest states are too close to rank with confidence.", "The gap depends on the order: in r²SCAN+U and on the same k-points, another state, with opposed spins and no net moment, has a gap that is 0.09 eV wider."], "on_the_method": {"known_error": "We have no test on magnets or on bands as narrow as its electrons' and holes', whose masses depend strongly on the functional and the U, and whose real carriers often hop as small polarons."}}, "run_times": {"this_property": ["r²SCAN+U single point with band energies, 4 runs (11 atoms, 200 k-points, spin-polarised): from 22 s (bands at 134 k-points) to 34 s (bands at 89 k-points) on 16 vCPUs, summing to 1.8 min.", "BoltzTraP2, band interpolation and Boltzmann transport (11 atoms, 3 bands, 183 irreducible k-points): 3 s on 4 vCPUs (Intel Xeon).", "Together these used 29 vCPU-minutes."]}}